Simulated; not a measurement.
{"formula": "CeFe2Al10", "space_group": "Cmcm", "property": "surface energy and work function", "of": {"face": "(0 0 1)", "terminations": ["Al, with Al at 0.41 Å and Fe2Al2 at 0.89 Å beneath it as cut", "CeAl4, with Al at 1.36 Å beneath it as cut"]}, "method": {"name": "r²SCAN on a slab", "program": "dft", "known_error": "In our r²SCAN tests on four faces of Fe and Ni, work functions were 0.25 to 1.0 eV too low, and Fe's mean surface energy matched measurement; other magnets' are untested."}, "notes": ["The slab was started in the crystal's magnetic order, and no other was tried at the face.", "Its f electrons can settle in other orbitals than the crystal's, which isn't checked directly. In our tests that moved a metal's surface energy by about 0.1 J/m², and made an oxide's far too high.", "The surface stress is rough: in our test on one face of a metal, it went from 0.8 to 1.9 N/m with the mesh and the thickness.", "The moments are sizes, for each element's outermost atoms, however deep those lie. Each is within a sphere whose radius is about 0.4 of its atom's shortest bond, so a change in that bond at the face changes the value by that alone.", "The cut breaks 28.7 Al–Al (2.68 to 3.03 Å), 11.0 Ce–Al (3.13 to 3.27 Å), 8.8 Fe–Al (2.51 to 2.72 Å) and 4.4 Ce–Fe (3.41 to 3.42 Å) bonds per nm², for the two new faces together.", "The slab's two sides differ, so its energy and stress are their means, and any pair of numbers is in the order of the terminations.", "The slab is bare and stoichiometric. A learned potential (PET-OMat) chose its cut and starting positions, from which r²SCAN relaxed it, with its middle held. A reconstruction may have been missed, and no other thickness was tried.", "The remaining notes are on the crystal's structure and ground state.", "r²SCAN leaves the 4f electron of trivalent Ce at the Fermi level, which can make an insulator a metal. A partly filled 4f shell has several states in r²SCAN, and a calculation can end in one that is up to 0.1 eV per atom above the lowest.", "r²SCAN can give a metal moments that are too large, or that the real one lacks, and can choose the wrong order."], "values": {"mean_surface_energy_J_per_m2": 1.27, "work_function_eV": [4.19, 3.91], "mean_tensile_surface_stress_averaged_over_directions_N_per_m": 1.2, "outer_atoms_move_out_from_slab_middle_A": [{"Al": -0.08}, {"Al": {"least": -0.09, "greatest": 0.14}, "Ce": 0.06}], "moment_within_spheres_of_topmost_atoms_μB": [{"Fe": 2.13, "Ce": 0.67}, {"Fe": 1.58, "Ce": 0.98}], "their_moment_within_spheres_in_the_crystal_μB": [{"Fe": 1.23, "Ce": 0.61}, {"Fe": 1.23, "Ce": 0.61}]}, "structure": {"cell": {"a": 8.914, "b": 10.153, "c": 8.966}, "sites": [["Ce", "4c", 0, 0.1228, 0.25], ["Fe", "8d", 0.25, 0.25, 0], ["Al", "8e", 0.2278, 0, 0], ["Al", "8f", 0, 0.1624, 0.5987], ["Al", "8f", 0, 0.3769, 0.0532], ["Al", "8g", 0.1489, 0.6276, 0.25], ["Al", "8g", 0.2301, 0.3608, 0.25]], "relaxed_in": "r²SCAN", "starting_structure": "a calculated one from the Materials Project", "slab": {"atoms": 104, "thickness_A": 17.9, "surface_cell": {"a": 8.91, "b": 10.15, "gamma": 90.0}}}, "ground_state": {"method": "r²SCAN", "program": "dft", "energy_above_hull_meV_per_atom": 0, "magnetic_order": "antiferromagnetic"}, "run_times": {"this_property": ["The learned potential PET-OMat, first guess at the structure, which DFT may not use (52 atoms): 11 s on 4 vCPUs (AMD EPYC).", "The learned potential PET-OMat, screening and relaxations of candidate slabs, 8 runs: from 8 s (at most 96 atoms) to 7.9 min (at most 200 atoms, 9 faces) on 16 vCPUs, summing to 14 min.", "r²SCAN relaxation in a fixed cell (104 atoms, 20 k-points, spin-polarised, cell with vacuum, 5 steps): 17 s on one H100 GPU.", "r²SCAN relaxation in a fixed cell, 5 runs (104 atoms, spin-polarised, cell with vacuum): from 7.2 min (15 k-points, 6 steps) to 16 min (15 k-points, 7 steps) on 16 vCPUs (AMD EPYC), summing to 50 min.", "r²SCAN single point, 9 runs (spin-polarised): from 4.5 min (52 atoms, 336 k-points) to 34 min (104 atoms, 42 k-points, cell with vacuum) on 16 vCPUs, summing to 1.7 h.", "Together these used 44 vCPU-hours and 17 s of an H100.", "These runs were for 6 cuts of its faces together."]}}